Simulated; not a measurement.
{"formula": "CuGa5S8", "space_group": "P-42m", "property": "effective masses", "method": {"name": "r²SCAN without spin–orbit coupling or phonons, as the bare bands' conductivity masses, averaged over each edge's carriers at 300 K", "program": "The DFT code and BoltzTraP2 26.3.1", "known_error": "In our tests against HSE06 with spin–orbit coupling, r²SCAN's mean masses were 8% off for the electrons of 12 semiconductors and 13% off for the holes of nine, which were mostly too light."}, "notes": ["A carrier's mass is the harmonic mean over directions.", "The distance to the next band is the least at one k-point, among the states within 0.1 eV of the edge.", "Spin–orbit coupling splits a degenerate valence top, and can make the holes' density-of-states mass lighter.", "Values are capped at 50 mₑ. A heavier mass is only rough, and the interpolation's noise can make it far too light.", "The remaining notes are on the crystal's structure and ground state.", "r²SCAN puts Cu's and Ag's filled d levels too high, so such a compound's gap is typically 0.6 to 1.1 eV too narrow, and can close."], "caution": "The crystal's structure or ground state is in some doubt; see the notes after the results.", "structure": {"cell": {"a": 5.2, "c": 10.667}, "sites": [["Cu", "1a", 0, 0, 0], ["Ga", "1b", 0.5, 0.5, 0.5], ["Ga", "4m", 0, 0.5, 0.2459], ["S", "4n", 0.24, 0.24, 0.3822], ["S", "4n", 0.2547, 0.2547, 0.876]], "relaxed_in": "r²SCAN", "starting_structure": "a calculated one, made by putting other elements into a structure from the Materials Project or the Crystallography Open Database and relaxing it with the learned potential PET-OMat"}, "values": {"electron_mass_mₑ": 0.25, "electron_masses_by_direction_mₑ": {"in the ab plane": 0.24, "along c": 0.28}, "electron_density_of_states_mass_mₑ": 0.24, "effective_density_of_conduction_states_at_300_K_per_cm3": 3e+18, "conduction_bottom_at": "Γ", "distance_to_the_next_conduction_band_eV": 0.56, "hole_mass_mₑ": 1.9, "hole_masses_by_direction_mₑ": {"in the ab plane": 1.3, "along c": "over 50"}, "hole_density_of_states_mass_mₑ": 5.7, "effective_density_of_valence_states_at_300_K_per_cm3": 3.4e+20, "valence_top_at": "A", "distance_to_the_next_valence_band_eV": 0.0}, "ground_state": {"method": "r²SCAN", "program": "dft", "energy_above_hull_meV_per_atom": 6, "magnetic_order": "none"}, "notes_on_the_results": {"notes": ["Holes, whose edge lies at A: 1.28 mₑ in the ab plane and 99 along c, with a harmonic mean of 1.91. Their density-of-states mass, with all bands and valleys, is 5.73 mₑ. Two bands meet at the edge.", "The remaining notes are on the crystal's structure and ground state.", "The crystal lies 6 meV per atom above another structure of this formula, one built by analogy with a form of CuIn₅Te₈, in space group C2."]}, "run_times": {"this_property": ["r²SCAN single point with band energies, 2 runs (14 atoms, 36 k-points): 11 s (bands at 1 k-point) and 15 s (bands at 30 k-points) on 4 vCPUs (AMD EPYC).", "r²SCAN single point with band energies, 5 runs (14 atoms, 36 k-points): from 13 s (bands at 153 k-points) to 34 s (bands at 320 k-points) on 16 vCPUs, summing to 1.9 min.", "BoltzTraP2, band interpolation and Boltzmann transport (14 atoms, 5 bands, 487 irreducible k-points): 11 s on 4 vCPUs (Intel Xeon).", "Together these used 33 vCPU-minutes."]}}